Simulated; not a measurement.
{"subject": "a clean grain boundary", "material": "W (bcc)", "boundary": "Σ9 (110)/(-7-78)[1-10] asymmetric tilt boundary", "method": "Plane-wave PAW DFT in our DFT code, at 0 K, without vibrations or spin–orbit coupling. The cell is a periodic bicrystal of 234 atoms, with two equivalent boundaries about 15 Å apart. r²SCAN relaxed its atoms (to 0.01 eV/Å, from a shaken start in place of the program's test for saddles) and its third vector, with the other two held at r²SCAN's bulk lattice. The boundary's energy is the bicrystal's excess over the perfect crystal, on the same k-points in the plane. The work of separation is the energy to part one boundary into two faces in the same repeat, so it has no plastic work and no larger reconstruction. The faces are as the cut leaves them, and may keep part of the boundary. r²SCAN relaxed the faces on a coarser mesh, and their energy is on the bicrystal's. The values in PBEsol and RPBE are single points on r²SCAN's structures, scaled evenly to each method's own bulk volume. The bicrystal's mesh has 26 k-points, a Gaussian smearing of 0.15 eV is extrapolated to none, and the smooth cutoff's middle is 450 eV in r²SCAN, 450 eV in PBEsol and 450 eV in RPBE. The search for lower electronic states was on for these energies.", "search": "Potentials only proposed the structures. 2,222 trials, many with annealing, varied the grains' slide and the boundary's number of atoms, in repeats of up to 2 coincidence cells. Most ran on the learned potential NEP89, and the learned potential PET-MAD ranked the best. The first two searches, which were independent, ended on the same energy. r²SCAN relaxed 5 candidates, and this is the lowest that ended soundly, or the simplest within 0.003 J/m² plus 0.7% of it. The cut is the weakest that the potential found among 133 flat and wavy ones, with the two weakest compared in r²SCAN.", "lab_check": "This sort missed its lab check, of clean boundaries in metals. The median of three of our higher-energy boundaries stood for a polycrystal. The energies were measured hot, and ours are at 0 K. Works of separation are unchecked.", "our_tests": "These are of samples from all our crystals. Of 62 boundaries searched again, about three times as long and from other seeds, 4 fell by 3 to 5% in energy and no other by over 1%. In 30, grains 1.7 times as thick changed the energy by 1.3% on average (at most 6.5%), and the excess volume by 0.03 Å (10% of its mean). Relaxing 13 again, with no symmetry and the program's own tolerances and test for saddles, left 12 within 0.5%, while one grain of the other transformed. On six, VASP's r²SCAN was within 3% of our DFT code's in the work of separation, and in the energy within 4%, or 0.003 J/m² for a twin of 0.02.", "geometry": {"disorientation_deg": 38.9, "lower_grain's_directions": {"x": "[1-10]", "y": "[00-1]"}, "r²SCAN_lattice_constants_A": [3.169, 3.169, 3.169], "in_series": ["the misorientation of the (114) twin, on other planes through [1-10], at 70.5° (the plane's inclination to (114))"]}, "boundary_energy_J_m2": {"r²SCAN": 2.96, "PBEsol": 2.814, "RPBE": 2.613}, "work_of_separation_J_m2": {"r²SCAN": 4.53, "PBEsol": 4.75, "RPBE": 3.94}, "agreement": "The methods agree on the sign of the boundary's energy, and span 12% of r²SCAN's value. The methods agree on the sign of the work of separation, and span 18% of r²SCAN's value.", "r²SCAN_plain_faces": {"about": "r²SCAN relaxed the perfect crystal's slab, 14 Å thick or more and in its smallest repeat, at the flat cut on this plane that the potential found weakest. Where the grains' planes differ, it's the mean of their two slabs. The work to those faces is the work of that cleaving less the boundary's energy.", "work_of_cleaving_the_perfect_crystal_J_m2": 7.4, "work_of_separation_to_those_faces_J_m2": 4.44}, "r²SCAN_form": {"about": "A bond joins atoms within 3.83 Å. An atom is disturbed if its nearest shells, of twelve or more atoms, lie, as a root mean square, over a tenth of the shortest bond from their places in either grain. A hole's radius is the distance from its middle to the nearest nucleus. Counts are for one boundary.", "excess_volume_A3_per_A2": 0.31, "repeat_in_coincidence_cells": 2, "repeat's_area_A2": 127.8, "the_boundary's_plane_is": "no mirror or glide plane", "disturbed_atoms_per_nm2": 36.8, "net_bonds_missing_per_nm2": 13.3, "bonds_cut_in_separation_per_nm2": 48.5, "shortest_distances_A": {"bicrystal": {"W–W": 2.5}, "bulk": {"W–W": 2.74}}, "roomiest_hole's_radius_A": {"bicrystal": 2.19, "bulk": 1.77}}, "r²SCAN_sites": {"about": "The 12 most disturbed of the boundary's unlike sites, and then the bulk's.", "columns": ["element", "height_over_the_boundary_A", "in_each_repeat", "bonds", "shortest_bond_A", "mean_bond_A", "voronoi_volume_A3", "bader_charge_e"], "rows": [["W", 0.14, 1, 12, 2.57, 2.95, 17.3, 0.01], ["W", 0.14, 1, 12, 2.57, 2.95, 17.3, 0.01], ["W", -0.21, 1, 11, 2.53, 2.79, 15.6, -0.15], ["W", -0.21, 1, 11, 2.53, 2.8, 15.7, -0.15], ["W", -0.01, 1, 13, 2.52, 3.04, 18.7, -0.01], ["W", -0.23, 1, 12, 2.5, 2.91, 15.9, -0.19], ["W", -0.23, 1, 12, 2.5, 2.91, 15.9, -0.18], ["W", 0.38, 1, 15, 2.73, 3.04, 17.6, 0.08], ["W", 0.15, 1, 13, 2.65, 2.99, 17.6, 0.06], ["W", 0.15, 1, 13, 2.64, 2.99, 17.6, 0.06], ["W", 1.63, 1, 13, 2.63, 2.95, 16.8, -0.02], ["W", 0.27, 1, 14, 2.74, 3.01, 17.6, 0.06], ["W", "bulk", null, 14, 2.74, 2.93, 15.9, 0.0]]}, "r²SCAN_other_forms": [{"repeat_in_coincidence_cells": 2, "boundary_energy_J_m2": 3.029, "excess_volume_A3_per_A2": 0.32}, {"repeat_in_coincidence_cells": 1, "boundary_energy_J_m2": 3.05, "excess_volume_A3_per_A2": 0.33}], "r²SCAN_structure": {"about": "The relaxed bicrystal, in Cartesian Å. One boundary lies at z = 14.88, and the other at about 2.", "cell": [[8.963, 0.0, 0.0], [2.241, 14.26, 0.0], [-0.001, 1.672, 29.754]], "atoms": ["W 6.66 8.56 0.04", "W 2.30 8.56 0.04", "W 8.96 4.76 0.44", "W 4.48 4.74 0.44", "W 2.24 0.87 0.53", "W 6.72 0.80 0.60", "W 4.48 7.49 1.19", "W 8.96 7.64 1.22", "W 2.24 3.46 1.33", "W 6.72 3.44 1.34", "W 2.31 12.94 1.46", "W 6.65 12.94 1.46", "W 7.61 10.48 1.47", "W 10.31 10.48 1.47", "W 4.48 10.70 1.61", "W 2.23 6.18 1.81", "W 6.74 6.18 1.81", "W 4.47 1.38 1.84", "W 8.97 1.38 1.84", "W 8.96 12.61 3.50", "W 4.48 12.68 3.69", "W 2.22 7.98 3.70", "W 6.74 7.98 3.70", "W 2.24 1.61 3.70", "W 6.72 1.60 3.71", "W 4.48 6.32 3.73", "W 8.96 9.52 3.73", "W 8.96 6.34 3.74", "W 2.30 11.14 3.78", "W 6.67 11.14 3.78", "W 4.48 3.20 3.79", "W 8.96 3.20 3.79", "W 4.48 9.46 3.81", "W 6.72 4.71 3.87", "W 2.24 4.71 3.87", "W 6.74 14.22 3.89", "W 2.23 14.22 3.89", "W 8.96 11.10 5.96", "W 8.96 14.25 5.98", "W 2.23 9.50 5.98", "W 6.73 9.50 5.98", "W 8.97 7.92 6.00", "W 4.48 7.92 6.00", "W 4.48 14.27 6.00", "W 4.48 11.10 6.00", "W 6.72 6.35 6.01", "W 2.24 12.67 6.01", "W 2.24 6.35 6.01", "W 6.73 12.67 6.01", "W 8.96 4.76 6.02", "W 4.48 1.60 6.02", "W 8.96 1.60 6.02", "W 4.48 4.76 6.02", "W 2.24 3.16 6.03", "W 6.72 3.17 6.03", "W 8.96 9.51 8.22", "W 4.48 9.50 8.22", "W 8.96 12.68 8.22", "W 6.72 11.08 8.23", "W 2.24 11.08 8.23", "W 4.48 12.68 8.24", "W 8.96 6.33 8.24", "W 6.72 7.93 8.24", "W 2.24 14.26 8.24", "W 6.72 14.26 8.24", "W 4.48 6.33 8.24", "W 2.24 7.93 8.25", "W 6.72 1.58 8.25", "W 8.96 3.18 8.25", "W 4.48 3.18 8.25", "W 2.24 1.58 8.26", "W 6.72 4.76 8.26", "W 2.24 4.75 8.27", "W 4.48 11.09 10.45", "W 8.96 11.10 10.45", "W 6.72 9.50 10.46", "W 2.24 12.66 10.46", "W 6.72 12.66 10.46", "W 2.24 9.50 10.46", "W 8.96 7.91 10.47", "W 4.48 1.59 10.47", "W 8.97 1.59 10.47", "W 4.48 7.91 10.47", "W 6.72 3.17 10.48", "W 8.96 14.25 10.49", "W 6.72 6.34 10.49", "W 2.24 6.34 10.49", "W 4.47 4.76 10.50", "W 8.97 4.76 10.50", "W 4.48 14.27 10.50", "W 2.24 3.16 10.52", "W 2.25 14.30 12.59", "W 6.71 14.30 12.59", "W 8.96 9.55 12.61", "W 4.48 9.55 12.61", "W 6.72 4.80 12.67", "W 2.24 11.06 12.69", "W 6.72 11.06 12.69", "W 8.91 3.12 12.70", "W 4.54 3.12 12.70", "W 2.24 7.92 12.74", "W 2.24 4.75 12.75", "W 6.72 7.94 12.75", "W 4.48 12.66 12.77", "W 8.96 12.65 12.78", "W 4.46 6.28 12.78", "W 8.98 6.28 12.78", "W 6.72 1.58 12.79", "W 2.24 1.65 12.99", "W 2.23 12.88 14.64", "W 6.73 12.88 14.64", "W 4.47 8.09 14.67", "W 8.98 8.08 14.67", "W 6.73 3.56 14.87", "W 3.59 3.79 15.01", "W 0.89 3.78 15.01", "W 4.55 1.32 15.02", "W 8.90 1.32 15.03", "W 4.48 10.82 15.15", "W 8.96 10.80 15.15", "W 2.24 6.62 15.26", "W 6.72 6.77 15.29", "W 4.48 13.46 15.88", "W 8.96 13.39 15.96", "W 6.72 9.52 16.04", "W 2.24 9.50 16.05", "W 8.90 5.70 16.44", "W 4.54 5.70 16.44", "W 2.24 1.75 16.51", "W 6.72 1.70 16.63", "W 2.24 12.02 17.04", "W 6.72 12.02 17.05", "W 4.48 8.27 17.21", "W 8.96 8.27 17.21", "W 2.24 4.40 17.38", "W 6.72 4.39 17.41", "W 6.71 14.70 17.65", "W 2.25 14.70 17.65", "W 4.48 10.88 17.91", "W 8.96 10.86 17.92", "W 2.24 7.02 18.13", "W 6.72 7.04 18.15", "W 8.97 3.11 18.27", "W 4.47 3.11 18.27", "W 4.48 13.52 18.66", "W 8.96 13.52 18.68", "W 6.72 9.63 18.90", "W 2.24 9.63 18.90", "W 8.96 5.76 19.14", "W 4.48 5.76 19.14", "W 2.24 1.90 19.34", "W 6.72 1.89 19.38", "W 2.24 12.27 19.68", "W 6.72 12.27 19.69", "W 4.48 8.41 19.89", "W 8.96 8.41 19.89", "W 2.24 4.53 20.10", "W 6.72 4.53 20.10", "W 6.72 14.93 20.37", "W 2.24 14.93 20.37", "W 4.48 11.05 20.66", "W 8.96 11.05 20.66", "W 2.24 7.17 20.88", "W 6.72 7.17 20.88", "W 4.48 3.29 21.09", "W 8.97 3.29 21.09", "W 4.48 13.69 21.39", "W 8.96 13.69 21.39", "W 2.24 9.81 21.64", "W 6.72 9.81 21.64", "W 4.48 5.93 21.85", "W 8.96 5.93 21.85", "W 2.24 2.07 22.10", "W 6.72 2.07 22.10", "W 2.24 12.47 22.40", "W 6.72 12.47 22.40", "W 4.48 8.58 22.63", "W 8.96 8.59 22.63", "W 2.24 4.70 22.85", "W 6.72 4.70 22.85", "W 2.24 15.10 23.12", "W 6.72 15.10 23.12", "W 4.48 11.23 23.38", "W 8.96 11.23 23.39", "W 2.24 7.35 23.61", "W 6.72 7.35 23.61", "W 8.96 3.47 23.84", "W 4.48 3.47 23.84", "W 4.48 13.86 24.13", "W 8.96 13.86 24.14", "W 6.72 10.00 24.38", "W 2.24 10.00 24.38", "W 4.48 6.12 24.59", "W 8.96 6.12 24.59", "W 2.24 2.24 24.84", "W 6.72 2.24 24.85", "W 2.24 12.64 25.15", "W 6.72 12.64 25.15", "W 4.48 8.76 25.35", "W 8.96 8.76 25.36", "W 2.24 4.88 25.57", "W 6.72 4.89 25.58", "W 2.24 15.26 25.87", "W 6.73 15.26 25.87", "W 4.48 11.40 26.13", "W 8.96 11.40 26.14", "W 2.24 7.53 26.34", "W 6.72 7.52 26.35", "W 4.48 3.66 26.55", "W 8.96 3.66 26.55", "W 4.48 14.04 26.86", "W 8.96 14.03 26.90", "W 2.24 10.18 27.09", "W 6.72 10.17 27.09", "W 4.48 6.30 27.33", "W 8.96 6.30 27.33", "W 2.24 2.42 27.56", "W 6.72 2.41 27.58", "W 6.73 12.82 27.97", "W 2.23 12.82 27.97", "W 4.48 8.90 28.09", "W 8.96 8.91 28.11", "W 2.24 5.07 28.32", "W 6.72 5.06 28.33", "W 2.23 15.50 28.59", "W 6.73 15.50 28.59", "W 4.48 11.54 28.83", "W 8.96 11.53 28.86", "W 2.24 7.66 29.02", "W 6.72 7.66 29.03", "W 4.48 3.91 29.19", "W 8.96 3.92 29.19", "W 4.48 14.24 29.61", "W 8.96 14.18 29.73"]}, "run_times": ["search for the boundary's low forms, on the learned potential NEP89 (in LAMMPS) and the learned potential PET-MAD, 2 runs: 1,234 to 1,354 s each on 16 vCPUs (AMD EPYC).", "r²SCAN relaxation of the bulk, in our DFT code (1 atoms): 18 s on 16 vCPUs (AMD EPYC).", "r²SCAN relaxation of one form of the boundary, with single points of it and of the perfect crystal, in our DFT code, 2 runs (220 to 234 atoms): 726 to 1,923 s each on 32 vCPUs (AMD EPYC, Intel Xeon).", "r²SCAN relaxation of one form of the boundary, with single points of it and of the perfect crystal, in our DFT code, 3 runs (106 to 125 atoms): 409 to 2,242 s each on 16 vCPUs (AMD EPYC, Intel Xeon).", "r²SCAN single points of the bicrystal and the perfect crystal, in our DFT code, in which at least one calculation stopped for want of memory: 3,931 s on 32 vCPUs (AMD EPYC 9755).", "r²SCAN single points of the bicrystal and the perfect crystal, in our DFT code, 3 runs (106 to 234 atoms): 83 to 222 s each on one H100.", "search for the weakest cut, on the learned potential PET-MAD (234 atoms): 292 s on 16 vCPUs (AMD EPYC).", "r²SCAN relaxation and single point of the cleaved cell, in our DFT code, in which at least one calculation stopped for want of memory, 2 runs (234 atoms): 1,712 to 2,663 s each on 32 vCPUs (AMD EPYC, AMD EPYC 9755).", "r²SCAN relaxation and single point of the cleaved cell, in our DFT code, 3 runs (57 to 234 atoms): 29 to 518 s each on one H100.", "PBEsol relaxation of the bulk, in our DFT code (1 atoms): 13 s on 16 vCPUs (AMD EPYC).", "PBEsol single points of the bicrystal and the perfect crystal, in our DFT code (234 atoms): 116 s on one H100.", "PBEsol single point of the cleaved cell, in our DFT code (234 atoms): 61 s on one H100.", "RPBE relaxation of the bulk, in our DFT code (1 atoms): 14 s on 16 vCPUs (AMD EPYC).", "RPBE single points of the bicrystal and the perfect crystal, in our DFT code (234 atoms): 108 s on one H100.", "RPBE single point of the cleaved cell, in our DFT code (234 atoms): 65 s on one H100.", "search for the perfect crystal's weakest flat cut, on the learned potential PET-MAD (7 atoms): 28 s on 8 vCPUs (AMD EPYC).", "r²SCAN relaxation and single point of the cleaved cell, in our DFT code (7 atoms): 40 s on 8 vCPUs (AMD EPYC)."]}